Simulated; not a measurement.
{"formula": "Sr2AgZn6Al", "space_group": "C2/m", "property": "Bader charges", "method": {"name": "r²SCAN, with Bader's analysis of the density", "program": "our DFT code", "known_error": "In our tests on over 100 crystals, our DFT code's and VASP's mean charges of an element differed by 0.01 e in the median, and by about 0.3 e at most, in perchlorates, where our DFT code's match a calculation with all the electrons."}, "notes": ["Sites are numbered by element in the order of the structure's list, and are given only where an element's atoms differ by 0.05 e or more.", "A Bader charge is not an oxidation state: in a salt it's usually smaller, and in an alloy it also counts how the atoms share the space.", "Our own script averages the atoms' charges, and gives any maximum of the density on a bond between two like atoms of a non-metal or metalloid to those atoms.", "Electrons between the atoms, as in an electride, count as an atom's unless the density has a maximum there."], "structure": {"cell": {"a": 12.951, "b": 5.122, "c": 9.006, "beta": 133.59}, "sites": [["Sr", "4i", 0.2523, 0, 0.8056], ["Ag", "2a", 0, 0, 0], ["Zn", "4i", 0.2506, 0, 0.4227], ["Zn", "8j", 0.0242, 0.2483, 0.278], ["Al", "2d", 0, 0.5, 0.5]], "relaxed_in": "r²SCAN", "starting_structure": "a calculated one from the Alexandria database"}, "values": {"mean_charges_e": {"Sr": 1.38, "Ag": -0.61, "Zn": -0.44, "Al": 0.47}, "charges_of_unlike_sites_e": {"Zn1": -0.31, "Zn2": -0.5}, "mean_basin_volumes_Å3": {"Sr": 21.2, "Ag": 26.6, "Zn": 21.3, "Al": 19.8}}, "ground_state": {"method": "r²SCAN", "program": "our DFT code", "energy_above_hull_meV_per_atom": 91, "magnetic_order": "none"}, "run_times": {"this_property": ["Our DFT code, r²SCAN single point with Bader charges (10 atoms, 480 k-points): 26 s on 16 vCPUs (AMD EPYC)."]}}